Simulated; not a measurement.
{"formula": "Ni2Pt9Ag", "space_group": "P4/mmm", "property": "relaxed structure and formation energy", "method": {"name": "r²SCAN", "program": "our DFT code", "known_error": "On magnetic metals in our tests, it missed measured formation enthalpies by 0.08 eV per atom and volumes by 2% on average. Its competing phases and elements may have used any of our builds. Put on one zero, their energies agreed within 0.13 meV per atom in nine of ten, but about one magnetic run in fifty ended in another state."}, "notes": ["A learned potential took the relaxation's first steps, and DFT finished it. No distortion of lower symmetry was looked for, except any that an order of spins or orbitals brings, so the crystal may be unstable against one.", "The values with spin–orbit coupling rest on a further run, with no atom moved and the spins started along c. All the others leave it out. In our tests on six compounds, our DFT code and VASP differed by 0.01 eV per atom on average in the coupling's effect on the formation energy.", "The hull is built from a list of measured and predicted phases of these elements, in the same method. Most of those were relaxed by a learned potential and then loosely by DFT, which in a few left the potential's cell as it was.", "In our tests the cohesive energies of 22 transition metals missed by 0.4 eV per atom on average, and a compound carries its elements' errors in proportion.", "The states at the Fermi level are averaged over about 0.1 eV.", "A label such as Pt1 counts that element's sites, in the structure's order.", "The formation energy is relative to ferromagnetic fcc Ni, fcc Pt and fcc Ag.", "Our list of phases has no other structure of this formula, so none was compared.", "r²SCAN can give a metal moments that are too large, or that the real one lacks, and can choose the wrong order."], "values": {"formation_energy_eV_per_atom": -0.051, "energy_above_hull_meV_per_atom": 33, "cohesive_energy_eV_per_atom": 5.33, "band_gap_eV": 0.0, "states_at_fermi_level_per_eV_per_atom": 1.15, "unenhanced_sommerfeld_coefficient_mJ_per_K2_per_mol_of_atoms": 2.72, "density_g_per_cm3": 18.61, "volume_Å3_per_atom": 14.73, "magnetic_order": "antiferromagnetic", "kind_of_order_is_decided_in_this_method": true, "net_moment_μB_per_formula_unit": 0.0, "formation_energy_with_spin_orbit_eV_per_atom": -0.04, "band_gap_with_spin_orbit_eV": 0.0, "states_at_fermi_level_with_spin_orbit_per_eV_per_atom": 1.2, "dimensions_of_bonding": 3, "is_polar": false, "nearest_neighbours_Å": {"Ni–Pt": 2.7, "Pt–Pt": 2.71, "Pt–Ag": 2.75}, "neighbours": {"Ni": "12 Pt (4 at 2.70, 4 at 2.72 and 4 at 2.75 Å) [cuboctahedron]", "Pt1": "4 Ag at 2.75 Å and 8 Pt at 2.83 Å [cuboctahedron]", "Pt2": "8 Pt (4 at 2.72 and 4 at 2.75 Å) and 4 Ni at 2.72 Å [cuboctahedron]", "Pt3": "8 Pt (4 at 2.71 and 4 at 2.72 Å) and 4 Ni at 2.75 Å [cuboctahedron]", "Pt4": "2 Ni at 2.70 Å, 8 Pt (2 at 2.71, 4 at 2.75 and 2 at 2.83 Å) and 2 Ag at 2.83 Å [cuboctahedron]", "Ag": "12 Pt (4 at 2.75 and 8 at 2.83 Å) [cuboctahedron]"}, "shortest_distances_of_other_pairs_Å": {"Ni–Ni": 3.81, "Ag–Ag": 3.89, "Ni–Ag": 3.93}, "lowest_mixture_of_other_formulas": [{"formula": "Ni2Pt7", "space_group": "P-31m", "share_of_atoms": 0.5, "formation_energy_eV_per_atom": -0.093, "structure_is_from": "Alexandria"}, {"formula": "NiPt5", "space_group": "Cmmm", "share_of_atoms": 0.333, "formation_energy_eV_per_atom": -0.07, "structure_is_from": "Alexandria"}, {"formula": "PtAg", "space_group": "R-3m", "share_of_atoms": 0.167, "formation_energy_eV_per_atom": -0.082, "structure_is_from": "the Materials Project"}], "energy_above_that_mixture_meV_per_atom": 33}, "structure": {"cell": {"a": 3.891, "c": 11.676}, "sites": [["Ni", "2g", 0, 0, 0.3367], ["Pt", "1c", 0.5, 0.5, 0], ["Pt", "2e", 0, 0.5, 0.5], ["Pt", "2h", 0.5, 0.5, 0.3375], ["Pt", "4i", 0, 0.5, 0.1758], ["Ag", "1a", 0, 0, 0]], "relaxed_in": "r²SCAN", "before_relaxation": {"source": "a calculated one from the Alexandria database", "space_group": "P4/mmm", "cell": {"a": 3.926, "c": 11.781}, "sites": [["Ni", "2g", 0, 0, 0.3385], ["Pt", "1c", 0.5, 0.5, 0], ["Pt", "2e", 0, 0.5, 0.5], ["Pt", "2h", 0.5, 0.5, 0.3375], ["Pt", "4i", 0, 0.5, 0.176], ["Ag", "1a", 0, 0, 0]]}}, "run_times": {"relaxation_and_ground_state": ["The learned potential PET-OMat, first guess at the structure, which DFT may not use (12 atoms): 8 s on 4 vCPUs (Intel Xeon).", "Our DFT code, r²SCAN single point, 3 runs (12 atoms, spin-polarised): from 38 s (50 k-points) to 3.2 min (256 k-points, light settings) on 4 vCPUs (Intel Xeon), summing to 6.2 min.", "Our DFT code, r²SCAN single point, 6 runs (spin-polarised): from 14 s (24 atoms, 128 k-points, light settings) to 40 s (12 atoms, 588 k-points) on 16 vCPUs (AMD EPYC), summing to 2.7 min.", "Our DFT code, r²SCAN relaxation, 3 runs (12 atoms, spin-polarised): from 72 s (486 k-points, 5 steps) to 2.5 min (200 k-points, 6 steps) on 16 vCPUs, summing to 5.3 min.", "Our DFT code, r²SCAN single point (12 atoms, 256 k-points, light settings): 20 s on 4 vCPUs (Intel Xeon).", "Our DFT code, r²SCAN single point, 7 runs (24 atoms, spin-polarised): from 15 s to 33 s (both of those: 128 k-points, light settings) on 16 vCPUs (AMD EPYC), summing to 2.6 min.", "Our DFT code, r²SCAN relaxation (24 atoms, 100 k-points, spin-polarised, 5 steps): 24 s on 16 vCPUs (AMD EPYC).", "Our DFT code, r²SCAN single point with band energies (24 atoms, 294 k-points, bands at 72 k-points, spin-polarised): 53 s on 16 vCPUs (AMD EPYC).", "Our DFT code, r²SCAN single point with density of states (24 atoms, 64 k-points, 512-point k-mesh for the density of states, spin-polarised): 62 s on 16 vCPUs (AMD EPYC).", "Our DFT code, r²SCAN+SOC single point with density of states (24 atoms, 64 k-points, 512-point k-mesh for the density of states): 2.0 min on 16 vCPUs (AMD EPYC).", "Together these used 4.4 vCPU-hours."]}}